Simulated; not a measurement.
{"formula": "NaLi2UCl6", "space_group": "R3", "property": "band gap", "method": {"name": "HSE06, without phonons or spin–orbit coupling", "program": "dft", "known_error": "We have no test on such magnets, and in our tests on four magnetic dioxides of actinides HSE06 missed the measured gap by 0.3 eV on average."}, "notes": ["Spin–orbit coupling, which is left out, splits a partly filled f shell, and may change this gap markedly.", "Coordinates of k are in the reciprocal axes of the conventional cell.", "The remaining notes are on the crystal's structure and ground state.", "The ground state's moments on uranium are the spins alone, without the orbital moments that spin–orbit coupling brings. The real moments on uranium, and their order, may be quite different, or they may vanish.", "r²SCAN+U can choose the wrong magnetic order, or give one to a crystal that really has none."], "caution": "The crystal's structure or ground state is in some doubt; see the notes after the results.", "structure": {"cell": {"a": 6.747, "c": 18.225}, "sites": [["Na", "3a", 0, 0, 0], ["Li", "3a", 0, 0, 0.2044], ["Li", "3a", 0, 0, 0.7067], ["U", "3a", 0, 0, 0.5043], ["Cl", "9b", 0.0432, 0.3422, 0.7731], ["Cl", "9b", 0.047, 0.7052, 0.2729]], "relaxed_in": "r²SCAN+U (U = 1 eV on uranium)", "starting_structure": "a calculated one from the Alexandria database"}, "values": {"band_gap_eV": 3.47, "gap_type": "direct", "valence_top_at": "zone-boundary point k = (0, 0.5, 1)", "conduction_bottom_at": "zone-boundary point k = (0, 0.5, 1)", "least_direct_gap_eV": 3.47, "band_gap_with_spin_orbit_eV": null, "sizes_of_the_largest_moments_within_atomic_spheres_μB": {"U": 2.72}}, "ground_state": {"method": "r²SCAN+U", "program": "dft", "energy_above_hull_meV_per_atom": 44, "band_gap_eV": 2.62, "band_gap_with_spin_orbit_eV": 2.44, "magnetic_order": "ferromagnetic", "kind_of_order_is_decided_in_this_method": false}, "notes_on_the_results": {"notes": ["Both edges belong to the majority spin.", "The valence bands are as high at a point near k = (0.67, −0.33, 0.33), to within 0.01 eV.", "HSE06 with spin–orbit coupling isn't set up here for magnets. The change that the coupling makes in r²SCAN+U would leave a gap of 3.28 eV, but what it does to this partly filled shell there needn't hold in HSE06.", "The remaining notes are on the crystal's structure and ground state.", "The magnetic order is undecided, since the lowest states are too close to rank with confidence."]}, "run_times": {"this_property": ["HSE06 single point with band energies, 2 runs (10 atoms, 3×3×3 k-mesh, bands at 6 k-points, spin-polarised): 98 s to 3.5 min each on 16 vCPUs (Intel Xeon).", "PBEsol+U single point, 3 runs (10 atoms, 16 k-points, spin-polarised): 8 to 48 s each on 4 vCPUs (Intel Xeon), summing to 85 s.", "PBEsol+U search for the lowest filling of the orbitals (10 atoms, 16 k-points, spin-polarised, light settings): 61 s on 4 vCPUs (Intel Xeon).", "Together these used 93 vCPU-minutes."]}}